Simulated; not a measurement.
{"molecule": "SiCpF", "what": "The cross section and rate for the ionisation of (cyclopentadienyl)fluorosilicon by electrons, with its polarisability, in the gas", "formula": "C5H5FSi", "ligands": {"Cp": "cyclopentadienyl"}, "about": "Each species is calculated as one molecule in vacuum, in its lowest form found. Molecules are chosen to fill series, and some have never been made.", "series": ["The ions of MCpF, in the gas", "The ions of SiFX, in the gas", "The ions of SiCpX, in the gas", "The ions of SiCpFₙ, in the gas"], "method": {"structure": "The lowest form found of the neutral, a singlet, from starts that the learned potential OrbMol-v2 proposed. It was relaxed in ωB97X-D3(BJ), in PySCF.", "cross_section": "The binary-encounter-Bethe (BEB) model of Kim and Rudd (Phys. Rev. A 50, 3954), a formula with no fitted constant, on the binding and kinetic energies of Hartree–Fock orbitals from PySCF 2.15.1. Those are in def2-TZVP. The level with the largest share (97%) of the orbital that ωB97X-D3(BJ)'s ion lacks is moved to ωB97M-V's vertical ionisation energy, as is any that lies above that, and the others keep Hartree–Fock's energies, which are often too deep. The rates depend strongly on those levels, so they're rougher than the peak. It's the total over all the ions that a collision gives, but leaves out excitation followed by autoionisation. Orbitals of like energies are listed together. Atoms beyond Ne have that basis uncontracted, and SBKJC core potentials, after Huo and Kim (Chem. Phys. Lett. 319, 576). Ionisation from those cores is left out.", "on_G₀W₀'s_levels": "The same sum, on ωB97X-D3(BJ)'s orbitals in that basis, with their binding energies from PySCF's G₀W₀ (density-fitted, by analytic continuation), and with no level moved. Each estimates a band of the photoelectron spectrum, without spin–orbit coupling, though beyond about 20 eV a real band often breaks up into satellites. Levels that DFT puts deeper than 40 eV only keep DFT's energies, and are marked so. A level's make-up is Löwdin's, in the free atoms' orbitals.", "dipole_and_polarisability": "ωB97M-V without its VV10 term, in PySCF, with all electrons in x2c-TZVPPall and diffuse functions. The polarisability is the electronic part alone, from the dipole in small static fields."}, "checks_against_measurements": ["On 13 measured peak cross sections of main-group molecules (etchants, CO2 and halides of Si, Ga, Ge and Sn), BEB on Hartree–Fock's levels is off by a mean of 1.54 Å² (20.6%), and it misses the limits that were set beforehand (20% in values, 50% in their differences, and 85% of those with the right sign). Its mean signed error is -9.8%, and its largest is 3.71 Å². Its differences between related molecules are 38% off, and 10 of the 11 that are clearly not zero have the right sign. On those 13, BEB on G₀W₀'s levels is off by 22.7%, and misses the limits too. On 7 more (alcohols, oxides of nitrogen and C2H2), which are too few to judge, the two are off by 12.5% and 20.6%, or 16.1% and 19.5% with a rough value for SiMe4.", "The rates, and the cross sections away from the peak, aren't checked.", "On 240 measured photoelectron bands up to 20 eV, of 50 small closed-shell molecules with no metal (matched in order), G₀W₀ is off by a mean of 0.24 eV (1.6%) and at most 1.0 eV, which passes the limit of 3% that was set beforehand. On 58 measured first bands of closed shells, many with heavy atoms, G₀W₀ is off by a mean of 0.15 eV (1.3%) and at most 0.5 eV, which passes the limit of 3% that was set beforehand. Radicals' aren't checked.", "On 16 measured polarisabilities (of hydrides, halides, three metallocenes and OsO4), ωB97M-V is off by a mean of 0.31 Å³ (3.6%), which passes the limit of 6% that was set beforehand, as do its trends. It had no case like this one, so this counts as unchecked."], "vertical_ionisation_energy_eV": {"ωB97M-V": 9.1, "PBE0-D3(BJ)": 8.96, "r²SCAN-D4": 8.85, "B2GP-PLYP-D3(BJ)": 9.08, "CCSD(T)": 9.14}, "Hartree–Fock_orbitals_[binding_eV,kinetic_eV,electrons]": [[9.2, 22.8, 2, "moved to the ionisation energy"], [9.5, 27.0, 2], [9.8, 28.1, 2], [14.8, 37.2, 4], [15.4, 34.7, 4], [16.5, 36.8, 2], [17.4, 76.2, 4], [19.7, 29.3, 2], [19.9, 58.7, 2], [20.7, 36.9, 4], [26.7, 41.1, 4], [32.6, 37.2, 2], [42.5, 102.6, 2], [306.1, 435.9, 10], [714.7, 1013.4, 2]], "BEB_cross_section_Å²": {"10 eV": 0.3, "12 eV": 1.36, "15 eV": 2.76, "20 eV": 5.49, "30 eV": 9.9, "50 eV": 13.6, "70 eV": 14.4, "100 eV": 14.1, "200 eV": 11.2, "500 eV": 6.63, "1000 eV": 4.04}, "its_peak": {"eV": 74, "Å²": 14.4}, "BEB_rate_coefficient_for_Maxwellian_electrons_m³_per_s": {"kT = 2 eV": {"value": 5.9e-16, "with_the_methods'_highest_and_lowest_ionisation_energies": [5.9e-16, 6.4e-16]}, "kT = 3 eV": {"value": 4e-15, "with_the_methods'_highest_and_lowest_ionisation_energies": [3.9e-15, 4.2e-15]}, "kT = 5 eV": {"value": 2.2e-14, "with_the_methods'_highest_and_lowest_ionisation_energies": [2.2e-14, 2.3e-14]}, "kT = 10 eV": {"value": 1e-13, "with_the_methods'_highest_and_lowest_ionisation_energies": [1e-13, 1.1e-13]}}, "on_G₀W₀'s_levels": {"G₀W₀_levels_[binding_eV,kinetic_eV,electrons,make-up]": [[9.2, 25.8, 2, "37% C 2p, 28% Si 3s"], [9.6, 31.0, 4, "74% C 2p"], [13.5, 38.6, 4, "76% C 2p"], [14.0, 36.3, 4, "70% C 2p, 24% H 1s"], [15.0, 73.8, 4, "84% F 2p"], [15.2, 49.1, 2, "45% C 2p, 41% F 2p"], [17.5, 49.8, 2, "48% F 2p, 22% C 2p"], [17.9, 26.8, 2, "57% C 2p, 29% H 1s"], [18.4, 37.0, 4, "48% C 2p, 24% C 2s"], [22.9, 41.8, 4, "55% C 2s, 30% C 2p"], [27.4, 37.7, 2, "62% C 2s, 25% C 2p"], [36.2, 102.8, 2, "87% F 2s"], [280.0, 435.4, 10, "99% C 1s", "DFT's"], [673.1, 1012.9, 2, "100% F 1s", "DFT's"]], "BEB_cross_section_Å²": {"10 eV": 0.27, "12 eV": 1.26, "15 eV": 2.85, "20 eV": 6.17, "30 eV": 11.1, "50 eV": 15.2, "70 eV": 16.0, "100 eV": 15.6, "200 eV": 12.4, "500 eV": 7.31, "1000 eV": 4.44}, "its_peak": {"eV": 74, "Å²": 16.0}, "BEB_rate_coefficient_for_Maxwellian_electrons_m³_per_s": {"kT = 2 eV": 5.8e-16, "kT = 3 eV": 4.1e-15, "kT = 5 eV": 2.4e-14, "kT = 10 eV": 1.2e-13}, "agreement": "Its first level, at 9.20 eV, is 1% above ωB97M-V's vertical ionisation energy. Its peak is 11% above that on Hartree–Fock's levels, and its rate at kT = 3 eV is 3% above theirs."}, "in_ωB97M-V": {"dipole_moment_D": 1.35, "mean_polarisability_Å³": 12.5}, "atoms_in_ωB97X-D3(BJ)_Å": "Si 0.000 0.000 0.000; C 0.736 1.759 -1.734; C -0.619 1.546 -1.367; C -0.770 2.014 -0.015; C 0.495 2.504 0.403; C 1.405 2.345 -0.650; H 1.178 1.467 -2.677; H -1.415 1.186 -2.002; H -1.700 2.067 0.533; H 0.720 2.884 1.390; H 2.463 2.561 -0.607; F -1.439 -0.774 0.084", "run_times": ["ωB97X-D3(BJ) relaxations of a neutral species, with its vibrations, and its single points in four functionals and with spin–orbit coupling, and its ions at that structure, its Hartree–Fock orbitals and its dipole in small fields, in PySCF (12 atoms): 604 s on 8 vCPUs (AMD EPYC).", "ωB97X-D3(BJ) single points of a neutral and its cation, with the neutral's Hartree–Fock orbitals and G0W0 levels, in PySCF (12 atoms): 108 s on 4 vCPUs (AMD EPYC)."]}